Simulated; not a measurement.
{"formula": "BaTiF5", "space_group": "C2/c", "property": "relaxed structure and formation energy", "method": {"name": "r²SCAN+U (U = 1.4 eV on Ti)", "program": "dft", "known_error": "On oxides and halides with a U in our tests, it missed measured formation enthalpies by 0.03 eV per atom and volumes by 1% on average. Its competing phases and elements may have used one too. Put on one zero, their energies agreed within 0.13 meV per atom in nine of ten, but about one magnetic run in fifty ended in another state."}, "notes": ["A learned potential took the relaxation's first steps, and DFT finished it. No distortion of lower symmetry was looked for, except any that an order of spins or orbitals brings, so the crystal may be unstable against one.", "The hull is built from a list of measured and predicted phases of these elements, in the same method. Most of those were relaxed by a learned potential and then loosely by DFT, which in a few left the potential's cell as it was.", "The energies of the metals with a U, and of O₂, F₂ and Cl₂, each have a shift that is fitted to measured formation enthalpies.", "In our tests on fluorides of Cr and Co, the method favoured the metal's higher valence by about 0.2 eV per metal atom, which bears on the energy above the hull.", "A label such as F1 counts that element's sites, in the structure's order.", "The formation energy is relative to bcc Ba, Ti's fitted energy and F₂'s fitted energy.", "In our tests on five chlorides and bromides, the gap in r²SCAN with a U was up to 1.5 eV too narrow. We have tested no fluoride, whose gap may be several eV too narrow.", "r²SCAN+U can choose the wrong magnetic order, or give one to a crystal that really has none.", "A U can give moments to a compound with one d electron that really has none, as it does the metal SrVO₃, and VO₂, whose ions really pair."], "caution": "Some of these results are doubtful; see the notes after them.", "values": {"formation_energy_eV_per_atom": -3.905, "energy_above_hull_meV_per_atom": 37, "band_gap_eV": 2.32, "gap_is_direct": false, "least_direct_gap_eV": 2.35, "density_g_per_cm3": 3.58, "volume_Å3_per_atom": 18.58, "magnetic_order": "antiferromagnetic", "kind_of_order_is_decided_in_this_method": true, "net_moment_μB_per_formula_unit": 0.0, "dimensions_of_bonding": 3, "is_polar": false, "nearest_neighbours_Å": {"Ti–F": 1.89, "Ba–F": 2.59}, "neighbours": {"Ba": "7 F at 2.59 to 2.79 Å [distorted BaF₇ pentagonal bipyramid]", "Ti": "6 F (2 at 1.89, 2 at 2.02 and 2 at 2.09 Å) [TiF₆ octahedron, uneven bonds, angles 86 to 94°]", "F1": "2 Ti at 2.09 Å (156° apart) and 1 Ba at 2.79 Å", "F2": "1 Ti at 2.02 Å and 2 Ba at 2.60 and 2.62 Å", "F3": "1 Ti at 1.89 Å and 1 Ba at 2.59 Å"}, "shortest_distances_of_other_pairs_Å": {"Ba–Ti": 3.82}, "lowest_mixture_of_other_formulas": [{"formula": "TiF3", "space_group": "C2/c", "share_of_atoms": 0.571, "formation_energy_eV_per_atom": -3.682, "structure_is_from": "the Materials Project"}, {"formula": "BaF2", "space_group": "Fm-3m", "share_of_atoms": 0.429, "formation_energy_eV_per_atom": -4.197, "structure_is_from": "the Materials Project"}], "energy_above_that_mixture_meV_per_atom": -2}, "structure": {"cell": {"a": 9.796, "b": 7.132, "c": 8.162, "beta": 114.16}, "sites": [["Ba", "4e", 0, 0.4523, 0.25], ["Ti", "4a", 0, 0, 0], ["F", "4e", 0, 0.0615, 0.25], ["F", "8f", 0.0108, 0.2799, 0.9718], ["F", "8f", 0.2113, 0.017, 0.6058]], "relaxed_in": "r²SCAN+U (U = 1.4 eV on Ti)", "before_relaxation": {"source": "a calculated one from the Alexandria database", "space_group": "C2/c", "cell": {"a": 9.86, "b": 7.184, "c": 8.247, "beta": 113.85}, "sites": [["Ba", "4e", 0, 0.4522, 0.25], ["Ti", "4a", 0, 0, 0], ["F", "4e", 0, 0.0598, 0.25], ["F", "8f", 0.0141, 0.2797, 0.9735], ["F", "8f", 0.2103, 0.0223, 0.6047]]}}, "notes_on_the_results": {"notes": ["Through its 7 F, Ba shares edges with 2 Ba and 2 Ti, and corners with 4 Ti. Through its 6 F, Ti shares edges with 2 Ba, and corners with 4 Ba and 2 Ti (Ti–F–Ti 156°).", "The crystal lies 37 meV per atom above another structure of this formula, one from our own calculations in space group P2_12_12_1. That structure has a formation energy of −3.943 eV per atom and 14.7 Å³ per atom, and is listed with 28 atoms in its primitive cell. On its own mesh of k-points, that structure's gap is 2.1 eV in r²SCAN+U (a full calculation may find another magnetic order, and a gap that differs by about 1 eV).", "Occupations of the d shells' natural orbitals, out of 1 for each spin, with U = 1.4 eV on Ti: Ti, majority 0.99, 0.21, 0.14, 0.11, 0.10 and minority 0.19, 0.14, 0.10, 0.09, 0.06.", "The electrons with a U may settle in several states, and this is the lowest that a search found in this cell.", "The band gap is indirect, from the zone-boundary point k = (1, 0, −0.5) to the zone-boundary point k = (1, 0, 0). The least direct gap lies at a point near k = (0.05, 0.62, −0.07). Here k is in the reciprocal axes of the conventional cell."]}, "run_times": {"relaxation_and_ground_state": ["The learned potential PET-MAD, first guess at the structure, which DFT may not use (14 atoms): 18 s on 4 vCPUs (AMD EPYC).", "r²SCAN+U single point, 10 runs (14 atoms): from 7 s (45 k-points, light settings) to 16 s (45 k-points, spin-polarised) on 4 vCPUs (AMD EPYC), summing to 2.2 min.", "r²SCAN+U single point, 9 runs (spin-polarised): from 6 s (14 atoms, 45 k-points, light settings) to 21 s (14 atoms, 144 k-points) on 16 vCPUs (AMD EPYC), summing to 1.9 min.", "r²SCAN+U search for the lowest filling of the orbitals, 2 runs (14 atoms, 12 k-points, spin-polarised, light settings): 20 s to 2.2 min each on 4 vCPUs (AMD EPYC).", "r²SCAN+U relaxation (14 atoms, 45 k-points, spin-polarised, 6 steps): 14 s on 16 vCPUs (AMD EPYC).", "r²SCAN+U single point with band energies, 2 runs (14 atoms, 144 k-points, spin-polarised): 24 s (bands at 68 k-points) and 29 s (bands at 179 k-points) on 16 vCPUs (AMD EPYC).", "Together these used 68 vCPU-minutes."]}}